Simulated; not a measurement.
{"formula": "K3Sc2PaSe6", "space_group": "C2/m", "property": "altermagnetism and spin splitting", "method": {"name": "r²SCAN+rVV10", "program": "dft", "known_error": "Its classing of a given order agreed with a second analysis for all 137 antiferromagnets in our tests, so it is as sure as the calculated order and structure."}, "notes": ["These values belong to the calculated collinear order, which may well not be the real one, and another order would have others.", "The values leave out spin–orbit coupling.", "The remaining notes are on the crystal's structure and ground state.", "Few compounds of Pa have been made, so a missing competing phase is likelier than usual.", "A partly filled 5f shell has several states in r²SCAN, and a calculation can end in one that is up to 0.1 eV per atom above the lowest, with another gap and another ranking of the magnetic orders.", "The moments on protactinium are the spins alone, without the orbital moment, which opposes the spin and is usually as large or larger. The real moments on protactinium, and their order, may be quite different, or they may vanish.", "r²SCAN puts the filled 5f levels of protactinium too high and the empty ones too low, which can close a gap.", "r²SCAN+rVV10 can give a metal moments that are too large, or that the real one lacks, and can choose the wrong order."], "values": {"is_altermagnet": false, "largest_spin_moment_within_a_sphere_μB": 1.1}, "structure": {"cell": {"a": 7.029, "b": 12.173, "c": 7.925, "beta": 107.23}, "sites": [["K", "2a", 0, 0, 0], ["K", "4g", 0, 0.336, 0], ["Sc", "4h", 0, 0.1671, 0.5], ["Pa", "2d", 0, 0.5, 0.5], ["Se", "4i", 0.2224, 0, 0.703], ["Se", "8j", 0.2408, 0.3274, 0.7041]], "relaxed_in": "r²SCAN+rVV10", "starting_structure": "a calculated one from the Alexandria database"}, "ground_state": {"method": "r²SCAN+rVV10", "program": "dft", "energy_above_hull_meV_per_atom": 23, "magnetic_order": "antiferromagnetic"}, "notes_on_the_results": {"notes": ["In the calculated order, spins are parallel out to 7.03 Å, and opposed in all of the Pa–Pa pairs at 7.92 Å and in all at 8.90 Å. The real crystal's pattern can be another.", "It isn't an altermagnet, since a translation takes one spin's atoms to the other's, which makes the two spins' bands the same at every k-point. None of the orders that were searched is one."]}}